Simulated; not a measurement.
{"material": "amorphous Zn₀.₇Hf₀.₃O₁.₃ on 4H-SiC", "family": "amorphous insulators on GaN and silicon carbide", "design": {"channel": "4H-SiC", "host": "Zn", "guest": "Hf", "share": 0.3, "nitrogen": 0}, "what": "one cell of amorphous Zn₀.₇Hf₀.₃O₁.₃", "formula": "Hf16Zn37O69", "method": "Quenched from the melt with the learned potential PET-MAD, which also gave the vibrations, and relaxed with its cell in r²SCAN (our DFT code). The gap with vibrations is from one snapshot, so its difference from the gap at rest is noisy. A gap is at Γ. It passes over one filled level for every 20 anions, and up to as many empty ones that are spread over fewer than ten atoms. The optical permittivity is from r²SCAN in VASP.", "check_against_measurements": {"summary": "Barriers for holes were compared with 18 photoemission values from three groups, mostly of simple oxides on GaN. A change of insulator within one group's values was 0.63 eV off, against 1.03 eV for predicting no change, but among the metal oxides alone it was hardly better than predicting no change. Barriers for electrons failed the same check (1.6 eV off, no better than no change), and oxynitrides, the interface's own dipole and the other properties are unchecked.", "properties": {"barrier for holes": {"bar": "missed, with an error in a change of 0.63 eV, where 0.5 was allowed and predicting no change gives 1.03", "least_change_taken_as_resolved": "0.65 eV"}}, "failed": {"barrier for electrons": "an error in a change of 1.63 eV, against a bar of 0.50 and 1.60 for predicting no change"}}, "known_limit": "Against 12 measured cases on GaN and SiC, ten of this method's conduction edges were within about 0.8 eV, as often high as low. MgO's was about 3 eV too low, and that of an oxide of Al and Ti 1.5 eV too high. So a change in the barrier for electrons between insulators was no better than predicting none.", "caveats": ["By our own rule, a cell is partly crystallised if its cations' strongest Bragg peak is over half a perfect crystal's. Glassy ones have 0.15 to 0.4 of it, and some lie between.", "The hybrid's gaps of these glasses can miss those of real films by about 2 eV either way. Silica's is 9.9 eV against a measured 8.9 (Afanas'ev and Stesmans, 2000), and MgO's barriers on GaN are 2.3 eV for holes and 0.1 for electrons, against a measured 1.2 and 2.8 (Supardan and colleagues, 2019)."], "quench_ps": 15.3, "partly_crystallised": false, "density_g_cm3": 6.95, "optical_permittivity_zz": 4.002, "gap_ev": {"r2scan": 2.589, "hse06": 3.777, "dielectric_dependent_pbe0": 4.507, "dielectric_dependent_pbe0_with_vibrations": 4.189}, "cations": {"Hf": {"anions_around": 5.938, "median_bond_angstrom": 2.085}, "Zn": {"anions_around": 4.081, "median_bond_angstrom": 1.986}}, "largest_force_left_ev_angstrom": 0.025, "structure_from_learned_potential": {"lattice_angstrom": [[11.518, 0.0, 0.0], [0.0, 11.518, 0.0], [0.0, 0.0, 11.518]], "sites_fractional": [["Hf", 0.0293, 0.6881, 0.2956], ["Zn", 0.9797, 0.6872, 0.9883], ["O", 0.0507, 0.435, 0.4904], ["Hf", 0.4662, 0.3903, 0.4275], ["O", 0.7276, 0.433, 0.0955], ["O", 0.4416, 0.4143, 0.8551], ["O", 0.8149, 0.4029, 0.3559], ["Zn", 0.1813, 0.5174, 0.5525], ["Zn", 0.2649, 0.1276, 0.9311], ["O", 0.0958, 0.6271, 0.8773], ["Zn", 0.8923, 0.3948, 0.9742], ["O", 0.355, 0.9681, 0.293], ["Hf", 0.4649, 0.8543, 0.3745], ["O", 0.6839, 0.0266, 0.6381], ["O", 0.4451, 0.7087, 0.2815], ["O", 0.9305, 0.8424, 0.2826], ["Zn", 0.0234, 0.1868, 0.8799], ["Zn", 0.5646, 0.1397, 0.5683], ["O", 0.9223, 0.5927, 0.6459], ["Zn", 0.7538, 0.5965, 0.7164], ["O", 0.6925, 0.2811, 0.7462], ["O", 0.7381, 0.2157, 0.2249], ["O", 0.1814, 0.3198, 0.2288], ["O", 0.9895, 0.383, 0.1079], ["Zn", 0.5847, 0.613, 0.5156], ["Zn", 0.78, 0.7562, 0.2951], ["O", 0.7159, 0.5189, 0.5719], ["O", 0.8732, 0.5618, 0.9325], ["Hf", 0.2232, 0.7192, 0.8108], ["O", 0.4533, 0.1558, 0.6935], ["O", 0.1296, 0.693, 0.4439], ["Hf", 0.7103, 0.8597, 0.8395], ["Zn", 0.6699, 0.359, 0.598], ["Zn", 0.345, 0.2772, 0.1782], ["O", 0.0192, 0.6211, 0.135], ["Zn", 0.866, 0.2958, 0.7283], ["O", 0.24, 0.4239, 0.6908], ["O", 0.1248, 0.9398, 0.4605], ["Zn", 0.3905, 0.5003, 0.7117], ["Zn", 0.9608, 0.9559, 0.4267], ["O", 0.0639, 0.8326, 0.7021], ["O", 0.6544, 0.0189, 0.8972], ["O", 0.4167, 0.0523, 0.9226], ["Zn", 0.0189, 0.9265, 0.8371], ["O", 0.445, 0.3662, 0.5957], ["Hf", 0.7172, 0.5914, 0.0133], ["O", 0.6618, 0.5416, 0.8439], ["Zn", 0.5443, 0.7231, 0.1458], ["O", 0.9213, 0.1011, 0.5097], ["O", 0.5968, 0.2487, 0.9607], ["O", 0.5186, 0.0099, 0.4609], ["O", 0.8496, 0.8582, 0.5118], ["Zn", 0.8041, 0.0775, 0.9534], ["Zn", 0.9183, 0.7672, 0.639], ["O", 0.3352, 0.7789, 0.4616], ["Hf", 0.692, 0.9246, 0.4983], ["O", 0.7464, 0.0598, 0.3906], ["O", 0.3062, 0.8464, 0.6983], ["O", 0.397, 0.2611, 0.3404], ["Hf", 0.3095, 0.2616, 0.6583], ["Hf", 0.5464, 0.1368, 0.8464], ["Zn", 0.1675, 0.3887, 0.8421], ["O", 0.9722, 0.22, 0.3138], ["Zn", 0.606, 0.3822, 0.8527], ["O", 0.5345, 0.6054, 0.0201], ["Zn", 0.8492, 0.0557, 0.668], ["Hf", 0.8858, 0.4929, 0.4914], ["O", 0.2252, 0.4243, 0.9935], ["O", 0.3296, 0.5049, 0.4342], ["Zn", 0.4551, 0.7871, 0.6504], ["O", 0.6476, 0.8742, 0.3103], ["O", 0.7977, 0.9997, 0.1056], ["O", 0.8887, 0.2149, 0.9844], ["O", 0.1395, 0.5402, 0.297], ["O", 0.5357, 0.8185, 0.8099], ["O", 0.4617, 0.3793, 0.1209], ["O", 0.2979, 0.5865, 0.1405], ["O", 0.6215, 0.2643, 0.4672], ["O", 0.2068, 0.6498, 0.6511], ["O", 0.8821, 0.6311, 0.3782], ["Zn", 0.8907, 0.2611, 0.1624], ["Zn", 0.7089, 0.496, 0.2655], ["O", 0.0909, 0.0069, 0.1823], ["Zn", 0.4184, 0.8818, 0.9128], ["Zn", 0.5235, 0.6471, 0.8364], ["Zn", 0.1053, 0.3242, 0.3806], ["O", 0.1898, 0.7752, 0.2379], ["O", 0.1998, 0.2232, 0.5313], ["Zn", 0.4439, 0.108, 0.3444], ["Zn", 0.2975, 0.7535, 0.0993], ["O", 0.2838, 0.1384, 0.1014], ["O", 0.8566, 0.9672, 0.818], ["O", 0.4449, 0.8489, 0.0822], ["O", 0.9699, 0.1607, 0.7231], ["O", 0.4917, 0.6206, 0.6596], ["O", 0.2258, 0.2281, 0.8063], ["O", 0.9907, 0.3749, 0.8247], ["O", 0.3526, 0.6269, 0.8728], ["Zn", 0.1893, 0.9342, 0.3053], ["Hf", 0.2858, 0.6411, 0.3338], ["Zn", 0.0568, 0.1675, 0.5786], ["O", 0.5725, 0.7904, 0.5151], ["O", 0.5324, 0.0957, 0.1902], ["Zn", 0.1459, 0.9368, 0.0364], ["O", 0.7023, 0.6545, 0.1876], ["Hf", 0.1884, 0.8105, 0.5652], ["O", 0.7364, 0.7621, 0.9718], ["Hf", 0.819, 0.228, 0.4073], ["Hf", 0.129, 0.4753, 0.1358], ["Zn", 0.9857, 0.5419, 0.7886], ["Hf", 0.3922, 0.4922, 0.0077], ["O", 0.8496, 0.3228, 0.5594], ["O", 0.2504, 0.8346, 0.9523], ["O", 0.7612, 0.7627, 0.7081], ["O", 0.5769, 0.5113, 0.3767], ["O", 0.1112, 0.0498, 0.9146], ["Hf", 0.6883, 0.042, 0.2274], ["Zn", 0.1279, 0.1663, 0.1883], ["O", 0.9985, 0.8503, 0.9955], ["Zn", 0.6172, 0.3007, 0.118], ["Zn", 0.4034, 0.0137, 0.1171], ["Zn", 0.9405, 0.9236, 0.1359]]}, "structure_after_r2scan": {"lattice_angstrom": [[11.523, 0.264, 0.11], [0.264, 11.432, 0.059], [0.11, 0.059, 11.577]], "sites_fractional": [["Hf", 0.0293, 0.6943, 0.2917], ["Zn", 0.9815, 0.6884, 0.9926], ["O", 0.0623, 0.4382, 0.4958], ["Hf", 0.4813, 0.383, 0.4311], ["O", 0.7373, 0.4338, 0.0983], ["O", 0.4643, 0.3753, 0.8624], ["O", 0.8253, 0.4009, 0.3449], ["Zn", 0.1513, 0.5202, 0.5946], ["Zn", 0.2362, 0.1251, 0.9551], ["O", 0.0965, 0.6406, 0.8728], ["Zn", 0.9154, 0.394, 0.9615], ["O", 0.3449, 0.9685, 0.3047], ["Hf", 0.4609, 0.8513, 0.3787], ["O", 0.6969, 0.0208, 0.6308], ["O", 0.4392, 0.707, 0.2859], ["O", 0.9243, 0.8487, 0.269], ["Zn", 0.9897, 0.1558, 0.8782], ["Zn", 0.5747, 0.1354, 0.5774], ["O", 0.9253, 0.5922, 0.6415], ["Zn", 0.7525, 0.603, 0.7088], ["O", 0.7422, 0.2986, 0.7451], ["O", 0.7205, 0.2194, 0.2292], ["O", 0.1847, 0.3275, 0.2475], ["O", 0.0071, 0.3711, 0.0991], ["Zn", 0.5868, 0.6099, 0.5142], ["Zn", 0.7787, 0.7593, 0.2904], ["O", 0.7269, 0.5215, 0.5654], ["O", 0.8799, 0.5646, 0.9351], ["Hf", 0.2358, 0.7138, 0.814], ["O", 0.4632, 0.155, 0.701], ["O", 0.1218, 0.7096, 0.4436], ["Hf", 0.6981, 0.88, 0.8313], ["Zn", 0.6944, 0.3563, 0.5988], ["Zn", 0.3424, 0.2706, 0.188], ["O", 0.0231, 0.618, 0.1361], ["Zn", 0.9114, 0.3062, 0.7044], ["O", 0.2473, 0.4221, 0.7027], ["O", 0.1194, 0.9586, 0.4613], ["Zn", 0.4082, 0.4838, 0.7219], ["Zn", 0.95, 0.9529, 0.4121], ["O", 0.043, 0.8489, 0.6874], ["O", 0.614, 0.0367, 0.8699], ["O", 0.3955, 0.0509, 0.9521], ["Zn", 0.9999, 0.9191, 0.835], ["O", 0.4455, 0.3616, 0.5967], ["Hf", 0.72, 0.5976, 0.009], ["O", 0.6705, 0.5416, 0.843], ["Zn", 0.5417, 0.7183, 0.1494], ["O", 0.9214, 0.0979, 0.5], ["O", 0.6217, 0.2375, 0.9667], ["O", 0.514, 0.0082, 0.4699], ["O", 0.8464, 0.8435, 0.4909], ["Zn", 0.7533, 0.113, 0.9486], ["Zn", 0.9112, 0.7672, 0.6277], ["O", 0.3324, 0.7761, 0.4698], ["Hf", 0.6895, 0.9185, 0.495], ["O", 0.7453, 0.0528, 0.3857], ["O", 0.2962, 0.8451, 0.6992], ["O", 0.3993, 0.2632, 0.3495], ["Hf", 0.3158, 0.2591, 0.6613], ["Hf", 0.4924, 0.1665, 0.8714], ["Zn", 0.1754, 0.3731, 0.8523], ["O", 0.9524, 0.1944, 0.2799], ["Zn", 0.6414, 0.3729, 0.8571], ["O", 0.5352, 0.5981, 0.0208], ["Zn", 0.8512, 0.0703, 0.6675], ["Hf", 0.893, 0.4895, 0.4806], ["O", 0.2332, 0.4201, 0.9967], ["O", 0.3288, 0.4889, 0.4254], ["Zn", 0.4505, 0.7839, 0.6503], ["O", 0.6393, 0.8735, 0.3091], ["O", 0.7757, 0.0098, 0.0915], ["O", 0.8755, 0.2255, 0.9772], ["O", 0.1433, 0.5483, 0.3011], ["O", 0.526, 0.8185, 0.807], ["O", 0.4601, 0.3659, 0.1225], ["O", 0.3019, 0.5778, 0.1362], ["O", 0.6309, 0.2638, 0.4765], ["O", 0.1992, 0.6574, 0.6533], ["O", 0.884, 0.6288, 0.3673], ["Zn", 0.8695, 0.2868, 0.1542], ["Zn", 0.7143, 0.501, 0.2636], ["O", 0.0835, 0.0041, 0.1717], ["Zn", 0.4206, 0.8842, 0.9223], ["Zn", 0.5301, 0.648, 0.8355], ["Zn", 0.1921, 0.3643, 0.4087], ["O", 0.191, 0.7755, 0.2384], ["O", 0.2115, 0.2179, 0.5363], ["Zn", 0.4319, 0.1038, 0.357], ["Zn", 0.3009, 0.7468, 0.1057], ["O", 0.2618, 0.1437, 0.1203], ["O", 0.8412, 0.9882, 0.8253], ["O", 0.4395, 0.8454, 0.0891], ["O", 0.9908, 0.1507, 0.7101], ["O", 0.4951, 0.613, 0.6607], ["O", 0.2728, 0.2233, 0.8252], ["O", 0.0103, 0.3844, 0.8134], ["O", 0.3619, 0.6023, 0.8625], ["Zn", 0.1788, 0.9396, 0.2991], ["Hf", 0.2832, 0.643, 0.3481], ["Zn", 0.0752, 0.1286, 0.552], ["O", 0.5691, 0.7861, 0.5157], ["O", 0.5163, 0.0916, 0.1988], ["Zn", 0.1375, 0.9232, 0.0323], ["O", 0.7033, 0.6589, 0.1824], ["Hf", 0.1778, 0.8192, 0.5681], ["O", 0.7196, 0.7681, 0.9591], ["Hf", 0.8237, 0.2202, 0.3962], ["Hf", 0.1362, 0.4706, 0.1424], ["Zn", 0.9878, 0.5556, 0.7892], ["Hf", 0.398, 0.4832, 0.0093], ["O", 0.866, 0.3202, 0.5422], ["O", 0.2544, 0.8227, 0.954], ["O", 0.755, 0.7734, 0.7043], ["O", 0.5801, 0.5098, 0.3759], ["O", 0.1065, 0.039, 0.9072], ["Hf", 0.6773, 0.0459, 0.2263], ["Zn", 0.1032, 0.1783, 0.1994], ["O", 0.988, 0.8522, 0.9935], ["Zn", 0.6202, 0.3093, 0.1192], ["Zn", 0.3889, 0.0115, 0.1304], ["Zn", 0.9273, 0.9461, 0.1265]]}, "run_times": ["r²SCAN and HSE06 on the channel's crystal in our DFT code (8 atoms): 8 s on 16 vCPUs (Intel Xeon).", "melt, quench and vibrations of the glass with PET-MAD, 6 runs (122 atoms): 1,444 to 3,245 s each on 4 vCPUs (AMD EPYC, Intel Xeon).", "r²SCAN relaxation of the glass in our DFT code, 6 runs (122 atoms): 225 to 778 s each on 16 vCPUs (Intel Xeon).", "levels of the glass in our DFT code, once with HSE06 and twice with dielectric-dependent PBE0, 6 runs (122 atoms): 836 to 1,852 s each on 16 vCPUs (Intel Xeon).", "melt and quench of the insulator on the channel with PET-MAD, 10 runs (295 atoms): 1,008 to 1,310 s each on 16 vCPUs (AMD EPYC, Intel Xeon).", "r²SCAN relaxation of the stack in our DFT code, 10 runs (391 atoms): 294 to 875 s each on 16 vCPUs (Intel Xeon)."]}